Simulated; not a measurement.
{"material": "amorphous Si₆₂Al₁₇Mg₁₂Ba₉ oxynitride with 52% N", "family": "silicate glasses and oxynitrides", "design": {"base": "Si", "second": "Mg", "second_percent": 12, "third": "Al", "third_percent": 17, "fourth": "Ba", "fourth_percent": 9, "nitrogen": 52}, "nominal_atomic_percent": {"Al": 7.22, "Ba": 3.82, "Mg": 5.1, "N": 29.9, "O": 27.6, "Si": 26.35}, "method": "One cell of this glass, which learned potentials quenched from the melt and DFT then relaxed. One cell's values scatter about the glass's. Springs kept the hot anions from pairing. So fast a quench leaves more disorder than a real glass has, and the composition may really crystallise or unmix. VASP then calculated the cells in r²SCAN+rVV10 at one k-point, without spin. A cell counts as relaxed if no force is over 0.15 eV/Å. A learned potential proposes how the ions follow a strain or a field, and directions in which it slides are pinned. That can leave one cell's modulus a fifth too high. The moduli are Voigt's averages, an upper bound. Neighbours are counted within 1.32 times the cation's usual distance to its three nearest anions, and their means are over the cations. The mean bond length averages each kind of bond's median. The formation energy is from the elements' crystals and molecules, whose runs had their own cutoff and k-meshes, with no correction. The electrons' responses are plain r²SCAN's. The spectrum is of independent electrons on a finer mesh, with the empty bands raised by HSE06's shift. Tauc's line is fitted where α is 30,000 to 200,000 per cm, and no gap is given where it ends well below the cells' lowest transitions. The index is at 633 nm, from ε∞ in a finite field, with that spectrum's dispersion.", "check_against_measurements": {"summary": "Against measurements on dense films and bulk glasses of oxides and oxynitrides, this method's mean error, and its root-mean-square error in a change, were: density 1% low and 5% (45 cases); Young's modulus 18% low and 21% (29 cases); index 1% high and 3% (34 cases); dielectric constant κ 3% low and 37% (76 cases); Tauc gap 13% low and 23% (31 cases, and 1 with no value). Over amorphous materials of all sorts, they were 1% high and 2% for 50 bond lengths, and 1% high and 13% for 53 coordination numbers. No formation energy or thermal conductivity was compared.", "properties": {"density": {"bar": "met", "least_change_taken_as_resolved": "12%"}, "Young's modulus": {"bar": "missed, with an error in a change of 21% (23% among films), against a bar of 11% and 64% for predicting no change", "least_change_taken_as_resolved": "26%"}, "refractive index": {"bar": "missed, with an error in a change of 4.1% among films, against a bar of 3.5% and 19% for predicting no change", "least_change_taken_as_resolved": "7%"}, "dielectric constant κ": {"bar": "missed, with an error in a change of 37% (45% among films), against a bar of 15% and 90% for predicting no change", "least_change_taken_as_resolved": "45%"}, "Tauc gap": {"bar": "missed, with an error in a change of 23%, against a bar of 9% and 39% for predicting no change", "least_change_taken_as_resolved": "26%"}, "mean bond length": {"bar": "missed, with an error in a change of 2.7% among films, against a bar of 2% and 22% for predicting no change", "least_change_taken_as_resolved": "4%"}, "mean coordination number": {"bar": "missed, with an error in a change of 13% (15% among films), against a bar of 10% and 69% for predicting no change", "least_change_taken_as_resolved": "17%"}}}, "atoms_in_the_cell": {"Al": 7, "Ba": 4, "Mg": 5, "N": 31, "O": 27, "Si": 27}, "density_g_per_cm3": 3.183, "youngs_modulus_gpa": 131.701, "mean_coordination": 4.395, "mean_bond_length_angstrom": 1.954, "formation_energy_ev_per_atom": -1.994, "static_dielectric_constant": 8.321, "refractive_index": 1.819, "tauc_gap_ev": 4.747, "bulk_modulus_gpa": 69.437, "shear_modulus_gpa": 55.622, "electronic_dielectric_constant": 3.23, "hse06_gap_between_levels_at_gamma_ev": 4.323, "failures": [], "structure_from_the_learned_potential": {"cubic_cell_side_angstrom": 10.909, "positions_angstrom": {"Al": [[5.37, 6.175, 2.218], [9.105, 0.025, 9.624], [4.057, 8.632, 0.118], [8.231, 7.986, 6.523], [7.607, 4.804, 2.018], [2.54, 6.9, 3.88], [7.552, 3.466, 4.916]], "Ba": [[6.437, 2.006, 10.857], [0.09, 9.249, 4.487], [4.07, 3.197, 2.71], [6.277, 0.677, 6.882]], "Mg": [[9.985, 4.104, 3.82], [10.092, 6.223, 7.71], [5.289, 6.595, 9.549], [2.197, 7.017, 6.787], [10.215, 3.325, 0.893]], "N": [[4.287, 6.169, 3.662], [8.96, 2.147, 4.88], [3.775, 9.973, 1.306], [7.792, 8.212, 4.646], [9.976, 8.309, 6.767], [5.189, 7.32, 0.799], [2.486, 8.213, 5.152], [6.918, 3.801, 6.597], [7.346, 10.896, 9.379], [2.26, 8.092, 10.813], [6.782, 5.353, 9.136], [7.839, 1.933, 2.352], [2.286, 5.55, 5.243], [6.489, 9.357, 2.324], [7.36, 6.739, 2.196], [10.418, 7.655, 0.95], [2.184, 1.308, 8.064], [10.504, 2.132, 2.597], [1.359, 7.058, 2.51], [5.28, 0.986, 2.314], [0.934, 10.17, 7.898], [9.984, 9.292, 9.572], [4.7, 2.733, 7.733], [7.713, 8.433, 10.767], [10.811, 3.944, 5.692], [8.026, 4.95, 3.894], [0.808, 7.26, 8.395], [5.343, 8.746, 9.488], [1.567, 3.403, 1.169], [8.991, 4.284, 8.597], [3.468, 7.209, 8.493]], "O": [[2.912, 3.29, 9.604], [9.802, 6.944, 3.59], [2.24, 3.533, 6.868], [8.238, 6.186, 6.863], [10.274, 4.98, 2.065], [9.962, 2.049, 7.566], [9.452, 1.741, 10.031], [9.259, 6.536, 9.784], [0.249, 3.538, 9.797], [9.021, 10.553, 3.333], [4.375, 3.785, 5.182], [1.751, 0.319, 10.67], [3.343, 10.006, 9.033], [4.829, 5.56, 6.599], [1.763, 3.153, 3.965], [8.378, 4.367, 0.409], [2.184, 1.084, 2.34], [4.464, 9.29, 6.741], [4.395, 9.85, 4.032], [2.649, 10.847, 5.699], [1.125, 9.703, 1.786], [1.921, 5.524, 10.226], [6.841, 0.033, 4.372], [7.289, 8.723, 7.793], [0.428, 1.101, 5.738], [5.901, 4.552, 1.68], [6.209, 2.466, 4.413]], "Si": [[3.511, 9.482, 5.341], [6.961, 9.238, 9.325], [1.567, 4.013, 5.448], [3.064, 2.746, 8.056], [9.913, 2.902, 8.935], [1.173, 8.166, 1.185], [9.37, 8.024, 10.561], [9.148, 1.386, 3.265], [6.555, 1.359, 3.302], [10.257, 2.352, 5.965], [4.033, 5.396, 5.144], [4.944, 10.269, 2.511], [2.067, 7.005, 9.516], [10.854, 8.768, 8.11], [4.15, 8.777, 8.288], [8.282, 5.21, 9.91], [1.522, 0.435, 6.758], [8.151, 6.727, 3.743], [1.73, 3.934, 10.517], [1.227, 2.43, 2.507], [1.998, 10.883, 9.103], [6.729, 8.042, 1.215], [7.585, 4.904, 7.664], [7.573, 9.649, 3.667], [10.664, 6.525, 2.243], [5.208, 3.881, 6.653], [2.268, 10.758, 1.27]]}}, "structure_relaxed_by_dft": {"cubic_cell_side_angstrom": 10.902, "positions_angstrom": {"Al": [[5.372, 6.164, 2.21], [9.098, 0.031, 9.625], [4.049, 8.621, 0.101], [8.225, 7.981, 6.507], [7.603, 4.774, 2.026], [2.548, 6.896, 3.878], [7.545, 3.46, 4.915]], "Ba": [[6.432, 2.059, 10.839], [0.1, 9.265, 4.467], [4.066, 3.188, 2.724], [6.289, 0.662, 6.866]], "Mg": [[9.979, 4.096, 3.826], [10.086, 6.19, 7.68], [5.285, 6.59, 9.548], [2.176, 7.015, 6.776], [10.21, 3.312, 0.889]], "N": [[4.294, 6.161, 3.665], [8.953, 2.146, 4.884], [3.778, 9.968, 1.291], [7.78, 8.204, 4.632], [9.973, 8.304, 6.742], [5.181, 7.309, 0.789], [2.482, 8.213, 5.142], [6.916, 3.789, 6.601], [7.337, 10.899, 9.374], [2.251, 8.084, 10.799], [6.781, 5.349, 9.134], [7.837, 1.983, 2.37], [2.287, 5.552, 5.243], [6.481, 9.343, 2.316], [7.353, 6.724, 2.187], [10.408, 7.658, 0.957], [2.196, 1.3, 8.055], [10.503, 2.132, 2.601], [1.357, 7.048, 2.51], [5.281, 0.99, 2.304], [0.939, 10.156, 7.882], [9.974, 9.286, 9.557], [4.705, 2.729, 7.75], [7.701, 8.423, 10.753], [10.798, 3.958, 5.713], [8.015, 4.946, 3.9], [0.792, 7.244, 8.391], [5.346, 8.724, 9.471], [1.572, 3.421, 1.193], [8.992, 4.288, 8.59], [3.455, 7.209, 8.474]], "O": [[2.91, 3.264, 9.621], [9.793, 6.941, 3.59], [2.234, 3.545, 6.891], [8.226, 6.186, 6.851], [10.256, 4.969, 2.068], [9.953, 2.045, 7.57], [9.446, 1.752, 10.04], [9.261, 6.527, 9.795], [0.255, 3.542, 9.801], [9.01, 10.55, 3.309], [4.352, 3.767, 5.2], [1.754, 0.322, 10.661], [3.348, 9.992, 9.046], [4.847, 5.56, 6.593], [1.759, 3.147, 3.987], [8.373, 4.352, 0.412], [2.189, 1.086, 2.343], [4.46, 9.303, 6.729], [4.397, 9.855, 4.024], [2.639, 10.851, 5.67], [1.133, 9.696, 1.795], [1.938, 5.515, 10.223], [6.839, 0.038, 4.357], [7.293, 8.743, 7.768], [0.425, 1.11, 5.734], [5.894, 4.537, 1.676], [6.193, 2.464, 4.422]], "Si": [[3.508, 9.482, 5.329], [6.958, 9.233, 9.312], [1.562, 4.022, 5.465], [3.066, 2.745, 8.064], [9.913, 2.906, 8.936], [1.173, 8.157, 1.184], [9.362, 8.022, 10.554], [9.144, 1.396, 3.265], [6.547, 1.372, 3.294], [10.247, 2.359, 5.969], [4.031, 5.389, 5.144], [4.943, 10.264, 2.498], [2.062, 6.994, 9.504], [10.842, 8.755, 8.1], [4.149, 8.769, 8.276], [8.281, 5.205, 9.909], [1.523, 0.438, 6.748], [8.14, 6.716, 3.738], [1.734, 3.931, 10.527], [1.23, 2.433, 2.521], [1.998, 10.867, 9.091], [6.718, 8.03, 1.205], [7.576, 4.905, 7.659], [7.562, 9.638, 3.653], [10.655, 6.517, 2.241], [5.208, 3.873, 6.66], [2.274, 10.753, 1.269]]}}, "run_times": ["melt and quench on the learned potential PET-MAD-S 1.6 (with VASP's single points, to correct its pressure), 6 runs (97 to 103 atoms): 8,128 to 13,578 s each on 4 vCPUs (AMD EPYC).", "r²SCAN+rVV10 relaxation in VASP, 6 runs (97 to 103 atoms): 222 to 1,199 s each on 16 vCPUs (AMD EPYC, Intel Xeon).", "r²SCAN response to a field in VASP, 4 runs (97 to 101 atoms): 753 to 1,401 s each on 16 vCPUs (AMD EPYC, Intel Xeon).", "r²SCAN+rVV10 force constants in VASP, 4 runs (97 to 101 atoms): 510 to 928 s each on 16 vCPUs (AMD EPYC, Intel Xeon).", "r²SCAN+rVV10 elastic constants in VASP, 6 runs (97 to 103 atoms): 783 to 1,264 s each on 16 vCPUs (AMD EPYC, Intel Xeon).", "HSE06 levels in VASP, 4 runs (97 to 101 atoms): 131 to 196 s each on 16 vCPUs (AMD EPYC, Intel Xeon).", "r²SCAN optical spectrum in VASP, 4 runs (97 to 101 atoms): 496 to 781 s each on 16 vCPUs (AMD EPYC)."]}